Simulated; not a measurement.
{"formula": "Mg6Zn2Sn", "space_group": "Immm", "property": "relaxed structure and formation energy", "method": {"name": "r²SCAN", "program": "dft", "known_error": "On alloys and other crystals with few anions or none in our tests, it missed measured formation enthalpies by 0.05 eV per atom and volumes by 1.5% on average. Its competing phases and elements may have used any of our builds. Put on one zero, their energies agreed within 0.13 meV per atom in nine of ten, but about one magnetic run in fifty ended in another state."}, "notes": ["A learned potential took the relaxation's first steps, and DFT finished it. No distortion of lower symmetry was looked for, except any that an order of spins or orbitals brings, so the crystal may be unstable against one.", "The values with spin–orbit coupling rest on a further run, with no atom moved. All the others leave it out.", "The hull is built from a list of measured and predicted phases of these elements, in the same method. Most of those were relaxed by a learned potential and then loosely by DFT, which in a few left the potential's cell as it was.", "The states at the Fermi level are averaged over about 0.1 eV.", "A label such as Mg1 counts that element's sites, in the structure's order.", "The formation energy is relative to hcp Mg, hcp Zn and grey Sn.", "Our list of phases has no other structure of this formula, so none was compared.", "r²SCAN puts grey tin, the reference for Sn, about 0.1 eV per atom too far below white tin, the metal (against the real difference in Mehl et al., arXiv:2010.07168). So a metal's formation energy can be about 0.1 eV too high for each Sn atom, as our fit to measured intermetallics also finds, with a wide scatter. That changes its energy above the hull only where elemental Sn is a competing phase."], "structure": {"cell": {"a": 8.603, "b": 8.934, "c": 9.812}, "sites": [["Mg", "8l", 0, 0.2062, 0.1743], ["Mg", "8m", 0.2918, 0, 0.2512], ["Mg", "8n", 0.3097, 0.2826, 0], ["Zn", "4e", 0.1512, 0, 0], ["Zn", "4i", 0, 0, 0.3754], ["Sn", "2b", 0, 0.5, 0.5], ["Sn", "2d", 0.5, 0, 0.5]], "relaxed_in": "r²SCAN", "before_relaxation": {"source": "a calculated one from the Alexandria database", "space_group": "Immm", "cell": {"a": 8.574, "b": 8.945, "c": 10.119}, "sites": [["Mg", "8l", 0, 0.206, 0.1757], ["Mg", "8m", 0.2947, 0, 0.2508], ["Mg", "8n", 0.3076, 0.2857, 0], ["Zn", "4e", 0.1533, 0, 0], ["Zn", "4i", 0, 0, 0.375], ["Sn", "2b", 0, 0.5, 0.5], ["Sn", "2d", 0.5, 0, 0.5]]}}, "values": {"formation_energy_eV_per_atom": -0.069, "energy_above_hull_meV_per_atom": 73, "cohesive_energy_eV_per_atom": 1.9, "band_gap_eV": 0.0, "states_at_fermi_level_per_eV_per_atom": 0.36, "unenhanced_sommerfeld_coefficient_mJ_per_K2_per_mol_of_atoms": 0.85, "density_g_per_cm3": 3.48, "volume_Å3_per_atom": 20.95, "magnetic_order": "none", "formation_energy_with_spin_orbit_eV_per_atom": -0.069, "band_gap_with_spin_orbit_eV": 0.0, "states_at_fermi_level_with_spin_orbit_per_eV_per_atom": 0.36, "dimensions_of_bonding": 3, "is_polar": false, "nearest_neighbours_Å": {"Zn–Zn": 2.45, "Mg–Zn": 2.7, "Zn–Sn": 3.0, "Mg–Sn": 3.01}, "neighbours": {"Mg1": "3 Zn (1 at 2.70 and 2 at 2.83 Å), 1 Sn at 3.13 Å and 10 Mg at 3.20 to 3.68 Å", "Mg2": "2 Zn at 2.75 and 2.79 Å, 2 Sn at 3.03 and 3.05 Å and 9 Mg at 3.20 to 3.58 Å", "Mg3": "3 Zn (2 at 2.82 and 1 at 2.87 Å), 2 Sn at 3.01 and 3.30 Å and 9 Mg at 3.24 to 3.59 Å", "Zn1": "1 Zn at 2.60 Å, 8 Mg (2 at 2.75, 4 at 2.83 and 2 at 2.87 Å) and 1 Sn at 3.00 Å", "Zn2": "1 Zn at 2.45 Å and 8 Mg (2 at 2.70, 2 at 2.79 and 4 at 2.82 Å)", "Sn1": "2 Zn at 3.00 Å and 8 Mg (4 at 3.01 and 4 at 3.05 Å)", "Sn2": "12 Mg (4 at 3.03, 4 at 3.13 and 4 at 3.30 Å) [icosahedron]"}, "lowest_mixture_of_other_formulas": [{"formula": "Mg2Sn", "space_group": "Fm-3m", "share_of_atoms": 0.333, "formation_energy_eV_per_atom": -0.26, "structure_is_from": "the Materials Project"}, {"formula": "MgZn2", "space_group": "P6_3/mmc", "share_of_atoms": 0.333, "formation_energy_eV_per_atom": -0.165, "structure_is_from": "the Materials Project"}, {"formula": "Mg", "share_of_atoms": 0.333}], "energy_above_that_mixture_meV_per_atom": 73}, "notes_on_the_results": {"notes": ["No moments survive from a start with parallel spins."]}, "run_times": {"relaxation_and_ground_state": ["The learned potential PET-MAD, first guess at the structure, which DFT may not use (18 atoms): 16 s on 4 vCPUs (AMD EPYC).", "r²SCAN single point, 2 runs (18 atoms): 11 s (96 k-points, light settings) and 20 s (3×3×3 k-mesh, spin-polarised) on 4 vCPUs (AMD EPYC).", "r²SCAN single point, 2 runs (18 atoms): 14 s (96 k-points, spin-polarised, light settings) and 17 s (256 k-points) on 16 vCPUs (Intel Xeon).", "r²SCAN relaxation (18 atoms, 108 k-points, 4 steps): 17 s on 16 vCPUs (Intel Xeon).", "r²SCAN single point with band energies (18 atoms, 5×5×5 k-mesh, bands at 102 k-points): 39 s on 16 vCPUs (Intel Xeon).", "r²SCAN single point with density of states (18 atoms, 4×4×4 k-mesh, 8×8×8 k-mesh for the density of states): 21 s on 16 vCPUs (Intel Xeon).", "r²SCAN+SOC single point with density of states (18 atoms, 4×4×4 k-mesh, 8×8×8 k-mesh for the density of states): 50 s on 16 vCPUs (Intel Xeon).", "Together these used 45 vCPU-minutes."]}}